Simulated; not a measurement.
{"formula": "ZnGeN2", "space_group": "Pna2_1", "property": "Seebeck coefficient against doping and temperature", "of": {"carriers": "electrons"}, "method": {"name": "Boltzmann equation at a constant relaxation time, on HSE06's bands with spin–orbit coupling, as our own script fitted them to its levels and r²SCAN's", "program": "The DFT code and BoltzTraP2 26.3.1", "known_error": "In our only tests with gaps over 1 eV in r²SCAN, on three oxides and TiCoSb, whose gaps reach 2.2 eV, it fell short of all 14 measured coefficients, typically by a third."}, "notes": ["BoltzTraP2 interpolated the bands from 119 k-points that symmetry leaves distinct, and misses further points near the edges by about 1 meV.", "Each mass is that of one parabolic band with as many electrons and the same conductivity or Seebeck coefficient.", "The values without an axis are for grains of all orientations side by side.", "While one sign of carrier conducts, the coefficient depends on how the relaxation time changes with energy, and not on its length. The second set of values has scattering in proportion to the density of states, which in doped crystals missed measurements by more, nearly always falling short, and sometimes had the wrong sign.", "The highest power factor is sought among the dopings of 10¹⁷ to 10²¹ per cm³ that give the coefficient the carriers' own sign, and leave the Fermi level within 0.5 eV of the gap.", "Doping only moves the Fermi level in the static crystal's bands, which is crude at 10²¹ per cm³. Phonon drag and polarons are left out, and whether the crystal can be so doped or so heated isn't calculated.", "The remaining notes are on the crystal's structure and ground state.", "The gap in r²SCAN is typically 20 to 30% too narrow, by our tests."], "caution": "Some of these results are doubtful; see the notes after them.", "values": {"net_doping_per_cm3": [1e+18, 1e+19, 1e+20, 1e+21], "seebeck_coefficient_microvolt_per_K": {"300 K": [-300, -126, -33, null], "600 K": [-390, -201, -65, null], "900 K": [-444, -251, -94, null]}, "seebeck_coefficient_with_scattering_by_density_of_states_microvolt_per_K": {"300 K": [-251, -89, -16, null], "600 K": [-339, -155, -34, null], "900 K": [-391, -200, -54, null]}, "seebeck_coefficient_by_axis_microvolt_per_K": {"a": {"300 K": [-300, -125, -33, null], "600 K": [-390, -201, -64, null], "900 K": [-444, -251, -94, null]}, "b": {"300 K": [-300, -126, -33, null], "600 K": [-390, -201, -65, null], "900 K": [-444, -251, -94, null]}, "c": {"300 K": [-300, -126, -33, null], "600 K": [-390, -201, -65, null], "900 K": [-444, -251, -94, null]}}, "conductivity_over_relaxation_time_1e18_per_ohm_m_s": {"300 K": [0.12, 1.2, 10, null], "600 K": [0.12, 1.2, 10, null], "900 K": [0.11, 1.1, 10, null]}, "conductivity_over_relaxation_time_by_axis_1e18_per_ohm_m_s": {"a": {"300 K": [0.12, 1.2, 10, null], "600 K": [0.12, 1.1, 10, null], "900 K": [0.11, 1.1, 9.9, null]}, "b": {"300 K": [0.12, 1.2, 10, null], "600 K": [0.11, 1.1, 9.9, null], "900 K": [0.11, 1.1, 9.7, null]}, "c": {"300 K": [0.13, 1.3, 11, null], "600 K": [0.13, 1.3, 11, null], "900 K": [0.12, 1.2, 11, null]}}, "fermi_level_above_the_conduction_band_bottom_eV": {"300 K": [-0.02, 0.07, 0.32, null], "600 K": [-0.1, 0.04, 0.31, null], "900 K": [-0.21, -0.01, 0.3, null]}, "conductivity_mass_in_electron_masses": {"300 K": [0.23, 0.23, 0.27, null], "600 K": [0.24, 0.24, 0.27, null], "900 K": [0.25, 0.25, 0.28, null]}, "seebeck_mass_in_electron_masses": {"300 K": [0.22, 0.22, 0.24, null], "600 K": [0.22, 0.22, 0.24, null], "900 K": [0.23, 0.23, 0.24, null]}, "highest_power_factor_over_relaxation_time_1e10_W_per_m_K2_s": {"300 K": 1.9, "600 K": 5.3, "900 K": 9.5}, "doping_at_that_power_factor_per_cm3": {"300 K": 9e+18, "600 K": 3e+19, "900 K": 5e+19}, "seebeck_coefficient_at_that_power_factor_microvolt_per_K": {"300 K": -130, "600 K": -136, "900 K": -136}, "gap_of_these_bands_eV": 3.25}, "structure": {"cell": {"a": 5.447, "b": 6.425, "c": 5.187}, "sites": [["Zn", "4a", 0.0837, 0.1245, 0], ["Ge", "4a", 0.0766, 0.6254, 0.0009], ["N", "4a", 0.0661, 0.61, 0.3596], ["N", "4a", 0.0979, 0.1403, 0.393]], "relaxed_in": "r²SCAN", "starting_structure": "a measured one from the Crystallography Open Database"}, "ground_state": {"method": "r²SCAN", "program": "dft", "energy_above_hull_meV_per_atom": 0, "magnetic_order": "none"}, "notes_on_the_results": {"notes": ["The bands are r²SCAN's, corrected by a fit to HSE06's own levels at 40 k-points. Near the edges the fit misses a point that is left out of it by about 3 meV, on average.", "The bands have a gap of 3.25 eV, against a gap of 2.30 eV in r²SCAN with spin–orbit coupling.", "Within 0.3 eV of their bottom, the conduction bands have minima at Γ (one valley).", "A null Seebeck coefficient at one doping is where the Fermi level would lie over 0.5 eV beyond the gap, which wasn't calculated."]}, "run_times": {"this_property": ["r²SCAN+SOC single point with band energies, 5 runs (16 atoms, 54 k-points): from 19 s (bands at 10 k-points) to 1.9 min (bands at 54 k-points) on 16 vCPUs (AMD EPYC), summing to 5.0 min.", "Gaussian-process model of a hybrid's correction to the bands, 3 runs: 1 to 2 s each on 4 vCPUs (Intel Xeon), summing to 4 s.", "HSE06+SOC single point with band energies, 2 runs (16 atoms, 24 k-points, light settings): 14 min (bands at 12 k-points) and 21 min (bands at 18 k-points) on 16 vCPUs (AMD EPYC).", "BoltzTraP2, band interpolation and Boltzmann transport (16 atoms, 14 bands, 119 irreducible k-points): 12 s on 4 vCPUs (Intel Xeon).", "BoltzTraP2, band interpolation and search for valleys (16 atoms, 14 bands, 119 irreducible k-points): 9 s on 4 vCPUs (Intel Xeon).", "Together these used 11 vCPU-hours."]}}